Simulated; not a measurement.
{"formula": "NaMo6Cl13", "space_group": "P-1", "property": "band gap", "method": {"name": "HSE06, without phonons or spin–orbit coupling, but for the values that name the coupling", "program": "dft", "known_error": "We have no test on such crystals, and in our tests on other compounds of early transition metals HSE06 was usually wider than the measured gap, mostly an edge of absorption, by 0.4 to 1.0 eV."}, "notes": ["HSE06's band edges were sought on its k-mesh, at points where the ground state's bands lie at or near their edges, and where its own levels pointed to a narrower gap. So a place that symmetry doesn't fix is usually taken from those bands, and is only rough.", "Coordinates of k are in the reciprocal axes of the conventional cell.", "The remaining notes are on the crystal's structure and ground state.", "A U works against bonds between atoms of Mo or W, and favours moments in their place. There are such bonds in this crystal, whose energy above the hull may therefore be much too high, unless the competing phases have them too."], "caution": "The crystal's structure or ground state is in some doubt; see the notes after the results.", "structure": {"cell": {"a": 8.853, "b": 8.976, "c": 13.871, "alpha": 96.46, "beta": 101.19, "gamma": 115.51}, "sites": [["Na", "2i", -0.007, 0.2386, 0.2761], ["Mo", "2i", 0.2935, 0.9913, 0.4361], ["Mo", "2i", 0.3081, 0.3789, 0.043], ["Mo", "2i", 0.3642, 0.5443, 0.9008], ["Mo", "2i", 0.3961, 0.7677, 0.4745], ["Mo", "2i", 0.4429, 0.0072, 0.6202], ["Mo", "2i", 0.4543, 0.3065, 0.913], ["Cl", "2i", 0.024, -0.0128, 0.3573], ["Cl", "2i", 0.0517, 0.2119, 0.0955], ["Cl", "2i", 0.1428, 0.2416, 0.8664], ["Cl", "2i", 0.1465, 0.7722, 0.5296], ["Cl", "2i", 0.1817, 0.5816, 0.7611], ["Cl", "2i", 0.2311, 0.616, 0.0306], ["Cl", "2i", 0.2614, 0.4626, 0.4348], ["Cl", "2i", 0.2561, 0.7631, 0.2978], ["Cl", "2i", 0.3444, 0.2158, 0.5759], ["Cl", "2i", 0.3765, 0.0316, 0.7916], ["Cl", "2i", 0.4036, 0.1542, 0.0525], ["Cl", "2i", 0.4576, 0.2072, 0.3465], ["Cl", "2i", 0.484, 0.5244, 0.218]], "relaxed_in": "r²SCAN+U+rVV10 (U = 2.7 eV on Mo)", "starting_structure": "a calculated one from the Materials Project"}, "values": {"band_gap_eV": 3.56, "gap_type": "indirect, but nearly direct", "valence_top_at": "near k = (0.27, 0.4, −0.33)", "conduction_bottom_at": "zone-boundary point k = (0.5, 0, 0)", "least_direct_gap_eV": 3.58, "least_direct_gap_at": "zone-boundary point k = (0.5, 0, 0)", "band_gap_with_spin_orbit_eV": 3.55}, "ground_state": {"method": "r²SCAN+U+rVV10", "program": "dft", "energy_above_hull_meV_per_atom": 287, "band_gap_eV": 3.08, "magnetic_order": "none"}, "notes_on_the_results": {"notes": ["The gap with spin–orbit coupling is HSE06's, less the 0.01 eV that the coupling takes from the gap in r²SCAN on this structure.", "The remaining notes are on the crystal's structure and ground state.", "The lowest calculated mixture of competing phases rests on the fitted energy of Mo, with which that metal's compounds are usually off by 0.1 eV for each of its atoms, and seldom by over 0.3. Alloys and other metal-rich compounds of Mo are left out in r²SCAN+U+rVV10, and one of them might lower the mixture."]}, "run_times": {"this_property": ["HSE06 single point with band energies (40 atoms, 8 k-points, bands at 5 k-points): 61 s on 32 vCPUs (AMD EPYC).", "r²SCAN single point, 2 runs (40 atoms): 12 s (18 k-points) and 32 s (48 k-points) on 16 vCPUs (AMD EPYC).", "r²SCAN single point with band energies, 3 runs (40 atoms, 18 k-points): from 27 s (bands at 30 k-points) to 65 s (bands at 95 k-points) on 16 vCPUs (AMD EPYC), summing to 2.3 min.", "r²SCAN+SOC single point with band energies (40 atoms, 18 k-points, with a search for the band edges over many further k-points): 64 s on 16 vCPUs (AMD EPYC).", "Together these used 98 vCPU-minutes.", "Of these, the runs added for a hybrid functional (methods run: HSE06) used 33 vCPU-minutes.", "Of these, the runs added for a study of the band edges with spin–orbit coupling (methods run: r²SCAN, r²SCAN+SOC) used 65 vCPU-minutes.", "A calculation may also rest on runs that weren't added for it."]}}